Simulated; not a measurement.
{"formula": "La2Mo2O9", "space_group": "P1", "property": "spontaneous polarisation and its reversal", "method": {"name": "r²SCAN, by the Berry phase along a path from a relaxed non-polar structure, at 0 K", "program": "The DFT code, with our own scripts for that structure, the path, the branch and the barrier", "known_error": "The error of these figures isn't known, since our tests against measurement counted no such run."}, "notes": ["Of five far references that were found, DFT was given only the two that a learned potential, PET-OMat, chose after relaxing each itself. No value here is the potential's.", "References were sought only in the crystal's primitive cell. An antipolar order that needs a larger cell wasn't tried, and could lie far lower, even below the crystal.", "The search can miss a real ferroelectric, as in our tests it did NaNO₂, which reverses by turning its groups.", "The remaining notes are on the crystal's structure and ground state.", "In a wide-gap oxide of Ti, V, Nb, Ta, Mo or W, the gap in r²SCAN is typically 0 to 15% below the measured edge of absorption, by our tests."], "caution": "Some of these results are doubtful; see the notes after them.", "values": {"spontaneous_polarisation_μC_per_cm2": null, "switching_barrier_upper_bound_meV_per_atom": null, "polar_well_depth_upper_bound_meV_per_atom": null, "ideal_switching_field_upper_bound_MV_per_cm": null}, "structure": {"cell": {"a": 7.049, "b": 7.21, "c": 7.323, "alpha": 93.56, "beta": 90.48, "gamma": 88.6}, "sites": [["La", "1a", 0, 0, 0], ["La", "1a", 0.2243, 0.4189, 0.3032], ["La", "1a", 0.5139, 0.2349, 0.8321], ["La", "1a", 0.744, 0.7601, 0.5812], ["Mo", "1a", 0.0463, 0.4173, 0.7728], ["Mo", "1a", 0.1914, 0.9126, 0.4744], ["Mo", "1a", 0.5294, 0.7876, 0.0215], ["Mo", "1a", 0.7017, 0.2966, 0.3609], ["O", "1a", 0.0478, 0.0057, 0.6553], ["O", "1a", 0.1965, 0.3296, 0.9676], ["O", "1a", 0.212, 0.0704, 0.3015], ["O", "1a", 0.2578, 0.3506, 0.6272], ["O", "1a", 0.3657, 0.681, 0.1657], ["O", "1a", 0.3533, 0.9614, 0.9479], ["O", "1a", 0.4094, 0.8444, 0.5642], ["O", "1a", 0.5364, 0.256, 0.1753], ["O", "1a", 0.5798, 0.5974, 0.8576], ["O", "1a", 0.5673, 0.4993, 0.4459], ["O", "1a", 0.6667, 0.1195, 0.5116], ["O", "1a", 0.7178, 0.8383, 0.1839], ["O", "1a", 0.7033, 0.9432, 0.8522], ["O", "1a", 0.8563, 0.2843, 0.8597], ["O", "1a", 0.9132, 0.2711, 0.2247], ["O", "1a", 0.9069, 0.4335, 0.5476], ["O", "1a", 1.02, 0.6583, 0.8346], ["O", "1a", 1.0519, 0.7246, 0.3853]], "relaxed_in": "r²SCAN", "starting_structure": "a calculated one from the Materials Project"}, "ground_state": {"method": "r²SCAN", "program": "dft", "energy_above_hull_meV_per_atom": 18, "magnetic_order": "none"}, "notes_on_the_results": {"notes": ["This run failed a check, so its figures are only in these notes, as calculated, and aren't given as values. The route that was found is so long and so high that it says little of the crystal's own polarisation.", "The polarisation came out as 75.8 μC/cm², along [1 −0.03 0.33]. The polarisation is the change from the reference, a non-polar structure halfway to the reversed crystal, on the one branch that the Berry phase follows over 11 points of a path from there to the crystal, which are interpolated and not relaxed. It is the charge that this route carries, and one that moves other atoms, or turns whole molecules, can give another size or the opposite sign.", "Relaxed with its symmetry held, the reference has space group P-1, and came out 46.3 meV per atom above the crystal.", "With its own axes and origin, it has a = 6.489 Å, b = 7.157 Å, c = 7.909 Å, alpha = 87.06°, beta = 87.66° and gamma = 89.08°, with La at 2i (0.226, 0.3568, 0.2741), La at 2i (0.2429, 0.8728, 0.0816), Mo at 2i (0.2562, 0.3266, 0.8737), Mo at 2i (0.265, 0.9034, 0.5719), O at 2i (0.0319, 0.3522, 0.745), O at 2i (0.0658, 0.1876, 0.047), O at 2i (0.1222, 0.7012, 0.615), O at 2i (0.1711, 0.0044, 0.3753), O at 2i (0.24, 0.5287, 0.9916), O at 2i (0.2613, 0.0334, 0.7593), O at 2i (0.4307, 0.19, 0.05), O at 2i (0.4838, 0.1902, 0.4568) and O at 2i (0.4953, 0.3689, 0.7524).", "From the reference to the crystal, the crystal's sites move along the polarisation by La1 −0.22, La2 +1.66, La3 −0.23, La4 +1.05, Mo1 −0.04, Mo2 +0.89, Mo3 −0.08, Mo4 +1.19, O1 −0.05, O2 −0.17, O3 −0.54, O4 −0.26, O5 +0.48, O6 +0.14, O7 +0.94, O8 +0.06, O9 +0.03, O10 −0.35, O11 +0.24, O12 −0.26, O13 −0.19, O14 −0.24, O15 −0.51, O16 +0.30, O17 −0.25 and O18 +0.60 Å, measured from the mean of the O atoms. The largest shift in any direction is 1.74 Å, of La.", "Barrier to reversal: at most 420 meV per atom, at 40% of the way from the crystal to the reference. The points between the two are interpolated and not relaxed, so the hump may be far smaller or absent on a better path, and another route could be easier. Without the hump, the barrier would be the reference's own height.", "Ideal switching field: at most 368 MV/cm, from the path's steepest slope of the energy against the polarisation, with the whole crystal turning over at once. Real crystals switch at far lower fields, by moving the walls between domains, if they don't break down first.", "The path has a gap at every point that was calculated, and the reference's is 2.51 eV.", "Another reference, in space group P-1, lies 130 meV per atom above the crystal. Its unrelaxed path's barrier is 467 meV per atom. By that route the polarisation would be 75.3 μC/cm² along [−0.33 1 −0.63], since other atoms end in other places, and so more or less charge is carried across the crystal.", "The search found only far references, which take a large shear, or a shift of over 1.2 Å for some atom or 0.56 Å as a root mean square. A real crystal may well not switch by so long a route.", "A path with a barrier of over 300 meV per atom doesn't show that a field could reverse the crystal.", "The remaining notes are on the crystal's structure and ground state.", "The crystal's relaxation moved far from the starting structure.", "Another structure of this formula, one built by analogy in space group P-1, lies 18 meV per atom below the crystal."]}, "run_times": {"this_property": ["The learned potential PET-OMat, screening of polarisation-switching paths (26 atoms, 5 paths): 48 s on 4 vCPUs (Intel Xeon).", "r²SCAN relaxation, 4 runs (26 atoms, 36 k-points): from 8 s (2 steps) to 52 s (17 steps) on 16 vCPUs (Intel Xeon), summing to 1.7 min.", "r²SCAN single point, 2 runs (26 atoms): 23 s (108 k-points) and 32 s (120 k-points) on 16 vCPUs (Intel Xeon).", "r²SCAN single point with band energies, 4 runs (26 atoms, 36 k-points): from 9 s (bands at 35 k-points) to 28 s (bands at 31 k-points) on 16 vCPUs, summing to 73 s.", "r²SCAN single point with Berry-phase polarisation, 21 runs (26 atoms, 4×4×4 k-mesh): 12 to 45 s each on 16 vCPUs, summing to 7.0 min.", "Together these used 2.9 vCPU-hours."]}}